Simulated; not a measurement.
{"formula": "Mn2Ge", "space_group": "P-62m", "property": "electric field gradients and quadrupole couplings", "method": {"name": "r²SCAN", "program": "dft", "known_error": "In our tests on 74 crystals, none a known magnet or with a U, 83 quadrupole couplings lay typically 10% from the measured ones, but small ones can be far off, and in four salts with nearly degenerate d orbitals Fe's Mössbauer splittings were mostly 1.6 to 3 times too large."}, "notes": ["The gradients are for atoms at rest. Vzz is the tensor's principal value of largest size. A coupling is the size of eQVzz/h, for the isotope's tabulated quadrupole moment Q (Stone, IAEA, INDC(NDS)-0833, 2021). A site's number counts its element's sites in the structure's order.", "The gradients are those of the magnetic state, whose order, uneven filling of the orbitals or slight distortion can give a site a gradient or an asymmetry that the structure's symmetry forbids. Where it makes a site's atoms differ, the largest is given. An NQR line leaves out the hyperfine field of that order, which would split it.", "The remaining notes are on the crystal's structure and ground state.", "r²SCAN can give a metal moments that are too large, or that the real one lacks, and can choose the wrong order.", "r²SCAN's large moments on Mn made several metals' volumes over 5% too large in our tests."], "caution": "Some of these results are doubtful; see the notes after them.", "values": {"sites": {"Mn1": {"Vzz_1e21_V_per_m2": -2.71, "asymmetry": 0.76, "Vzz_axis": "at right angles to c (towards a neighbouring Ge)", "isotope": "55Mn", "quadrupole_coupling_size_MHz": 21.6, "highest_NQR_line_MHz": 5.95}, "Mn2": {"Vzz_1e21_V_per_m2": 0.6, "asymmetry": 0.6, "Vzz_axis": "along c", "isotope": "55Mn", "quadrupole_coupling_size_MHz": 4.78, "highest_NQR_line_MHz": 1.35}, "Ge1": {"Vzz_1e21_V_per_m2": -3.28, "asymmetry": 0.0, "isotope": "73Ge", "quadrupole_coupling_size_MHz": 15.5, "highest_NQR_line_MHz": 2.59}, "Ge2": {"Vzz_1e21_V_per_m2": 7.85, "asymmetry": 0.0, "isotope": "73Ge", "quadrupole_coupling_size_MHz": 37.2, "highest_NQR_line_MHz": 6.2}}}, "structure": {"cell": {"a": 6.586, "c": 3.379}, "sites": [["Mn", "3f", 0.3984, 0, 0], ["Mn", "3g", 0.7377, 0, 0.5], ["Ge", "1a", 0, 0, 0], ["Ge", "2d", "1/3", "2/3", 0.5]], "relaxed_in": "r²SCAN", "starting_structure": "a calculated one from the Open Quantum Materials Database"}, "ground_state": {"method": "r²SCAN", "program": "dft", "energy_above_hull_meV_per_atom": 4, "magnetic_order": "ferromagnetic"}, "notes_on_the_results": {"notes": ["By Löwdin's projections, Mn1's d orbitals hold 5.75 electrons, and dxy + dx²−y² − (dxz + dyz)/2 − dz² is −0.09, with z along the axis of Vzz; Mn2's d orbitals hold 5.84 electrons, and dxy + dx²−y² − (dxz + dyz)/2 − dz² is −0.03, with z along the axis of Vzz. These counts move charge from anions to cations, so they compare only between sites with like neighbours, and to about 0.03 electron. A positive imbalance makes Vzz more positive, but uneven p orbitals, which aren't counted, often outweigh it.", "At Ge1 and Ge2, a coarser mesh of k-points may change the gradient by up to a quarter, or by 0.04 × 10²¹ V/m² where it is small."]}, "run_times": {"this_property": ["r²SCAN single point with electric field gradients, 2 runs (9 atoms, spin-polarised): 67 s (1,900 k-points) and 2.0 min (4,056 k-points) on 16 vCPUs (AMD EPYC).", "r²SCAN single point (9 atoms, 960 k-points, spin-polarised): 2.5 min on 4 vCPUs (AMD EPYC).", "Together these used 60 vCPU-minutes."]}}